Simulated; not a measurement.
{"formula": "NbFeSb", "space_group": "F-43m", "property": "the elastic constants, and the bulk, shear and Young's moduli", "method": {"name": "small strains, starting from the crystal as relaxed in RPBE", "program": "our DFT code", "run_in": "RPBE", "as_run": ["Our DFT code strained the relaxed crystal, in RPBE."], "in_general": "The cell is strained slightly along each independent direction, its atoms are relaxed, and the elastic constants are read from the stresses, in the ground state's own method and magnetic order. The moduli are Hill's means for a dense polycrystal at 0 K. They say how a perfect crystal gives at first, and nothing of when it yields or breaks. Our DFT code, VASP or ABINIT gives the forces and stresses, and our own scripts fit the constants to them. Outside our DFT code they also relax the atoms, and they correct VASP's stress for its cutoff."}, "notes": ["Our DFT code strained the relaxed crystal, in RPBE."], "values": {"bulk_modulus_in_GPa": 157, "shear_modulus_in_GPa": 77, "Young's_modulus_in_GPa": 199}, "structure": {"cell": {"a": 5.994}, "sites": [["Nb", "4a", 0, 0, 0], ["Fe", "4c", 0.25, 0.25, 0.25], ["Sb", "4b", 0.5, 0.5, 0.5]], "relaxed_in": "RPBE", "starting_structure": "a calculated one from the Materials Project"}, "notes_on_the_results": {"notes": ["Elastic constants in GPa (atoms relaxed under strains of about 1%): C₁₁ = 296, C₁₂ = 87.8, C₄₄ = 63.2.", "A polycrystal, by Hill's mean: bulk modulus 157 GPa, shear modulus 77.3 GPa, Young's modulus 199 GPa, Poisson's ratio 0.29."]}, "run_times": {"this_calculation": ["Our DFT code, RPBE relaxation in a fixed cell for the elastic constants, 2 runs (3 atoms, 1,024 k-points, 3 steps): 17 s each on 4 vCPUs (Intel Xeon)."]}}